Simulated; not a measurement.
{"formula": "Ge4Se3S", "space_group": "Pmn2_1", "property": "point defect", "of": {"defect": "S vacancy"}, "method": {"name": "DD-RSH-CAM supercell at one k-point, with the atoms held where r²SCAN left them after a search in PBEsol, and corrected for its size", "program": "VASP 6.6.1, with our DFT code for the band gap and the permittivities, and pydefect 0.10.1 for the correction", "known_error": "Seven anion vacancies' levels were 0.2 eV from measured ones on average."}, "caution": "Some of these results are doubtful; see the notes after them.", "structure": {"cell": {"a": 11.241, "b": 5.733, "c": 5.728}, "sites": [["Ge", "2a", 0, 0.2075, 0], ["Ge", "2a", 0, 0.7789, 0.5245], ["Ge", "4b", 0.2488, 0.7232, 0.0049], ["Se", "2a", 0, 0.2253, 0.4562], ["Se", "4b", 0.2499, 0.2704, 0.9542], ["S", "2a", 0, 0.7882, 0.9498]], "relaxed_in": "r²SCAN", "starting_structure": "a calculated one from the Alexandria database"}, "values": {"host_band_gap_eV": 1.02, "stable_charges": null, "transition_levels": [{"charges": "+1/0", "above_valence_band_eV": null, "below_conduction_band_eV": null}]}, "ground_state": {"method": "r²SCAN", "program": "our DFT code", "energy_above_hull_meV_per_atom": 94, "magnetic_order": "none"}, "notes_on_the_results": {"notes": ["By its imaginary polar vibration the perfect crystal would distort at 0 K, and these numbers are for the undistorted form.", "Charges from +2 to 0 were calculated, in a supercell of 64 atoms whose images lie 11.5 Å apart. There, at one mean-value k-point, away from Γ, VASP relaxed seven defect structures with PBEsol, and then, with r²SCAN, the best at each charge that the defect held. A relaxation stops, often at its first step in the second functional, once it is predicted to gain under 4 meV more in the first or 8 meV in the second, and that gain is counted. One that runs out of steps may have up to 50 meV left. The size correction (after Kumagai and Oba) uses a static permittivity taken as 32 to 196 by axis. In our DFT code's perturbation theory with r²SCAN a polar vibration is imaginary, at 80i cm⁻¹, so the crystal has no static permittivity of its own, and that vibration is taken as real and very soft.", "VASP then ran DD-RSH-CAM on three of the defect's structures and on the perfect cell, with the atoms held. Those are the states that were stable in r²SCAN or might become so, and the hybrid hasn't tested any other charge. The valence-band top is the perfect cell's highest level, moved by r²SCAN's step from its k-point to the true top, and the gap of 1.0 eV is DD-RSH-CAM's by our DFT code. DD-RSH-CAM's share of exact exchange falls from 100% at short range to 5% at long range, which is the inverse of the crystal's electronic permittivity, and is half way between at 0.4 Å.", "A carrier is widely spread in the hybrid. In so small a cell its exchange with itself and the size correction then make its level too deep, so that isn't settled.", "As the Fermi level rises through the gap, the defect's charge seems to go from +1 to 0. (+1/0) isn't settled, and came out 0.03 eV above the valence-band top and 0.99 eV below the conduction-band bottom. No negative state was found to be stable in the gap.", "Counting from the valence-band top, the study from r²SCAN's energies, in HSE06's gap of 1.2 eV, has no level in the gap.", "At a charge of +1, with one unpaired electron and 55% of the atoms' spin on two Ge, its 4 nearest Ge (at first 2.42 to 2.84 Å away) move by up to 0.1 Å outwards and 0.6 Å inwards. At a charge of 0, its 4 nearest Ge (at first 2.42 to 2.84 Å away) move by up to 0.1 Å outwards and 0.9 Å inwards.", "At a charge of +1 a carrier has a wide orbital, which in so small a cell gains up to 0.08 eV too much by exchange with itself, so it may be bound that much less.", "No run was made at a negative charge, since the search stops where PBEsol shows no level of the defect's own for more electrons, so such a state isn't ruled out. Not every starting structure settled in the search for a distortion that traps an electron at a charge of +2, so a lower state at a charge of +1 may have been missed.", "The remaining notes are on the crystal's structure and ground state.", "At its size, the gap in r²SCAN is typically 20 to 40% too narrow, by our tests, and can be under half the real one."]}, "run_times": {"this_property": ["Our DFT code, r²SCAN DFPT permittivity and Born charges with their ground state (16 atoms, 64 k-points, 512-point k-mesh for the density and further k-points of its own for the field's response): 9.9 min on 16 vCPUs (AMD EPYC).", "Our DFT code, RPA@r²SCAN dielectric matrix at one q-point with its ground state (16 atoms, 2 k-points, 1,540 empty bands, 150 eV screening cutoff): 46 s on 16 vCPUs (AMD EPYC).", "Our DFT code, DD-RSH-CAM single point (16 atoms, 75 k-points): 6.3 min on 16 vCPUs (AMD EPYC).", "Our DFT code, DD-RSH-CAM's screened stand-in single point with band energies (16 atoms, 75 k-points, bands at 5 k-points): 8.0 min on 16 vCPUs (AMD EPYC).", "Our DFT code, r²SCAN single point, 2 runs (16 atoms): 21 s (24 k-points) and 39 s (100 k-points) on 4 vCPUs (AMD EPYC).", "Our DFT code, HSE06 single point with band energies (16 atoms, 75 k-points, bands at 5 k-points): 5.9 min on 16 vCPUs (AMD EPYC).", "Our DFT code, r²SCAN single point with band energies (16 atoms, 75 k-points, bands at 4 k-points): 19 s on 4 vCPUs (AMD EPYC).", "Our DFT code, r²SCAN DFPT Γ-point phonons, permittivity and Born charges with their ground state (16 atoms, 64 k-points, 512-point k-mesh for the density and further k-points of its own for the field's response): 12 min on 16 vCPUs (AMD EPYC).", "pydefect, finite-size charge corrections, 8 runs: 2 to 4 s each on 4 vCPUs (AMD EPYC), summing to 20 s.", "Its runs, timed or not, include those on the perfect crystal, and the semilocal search for the defect's structures."]}}